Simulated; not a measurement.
{"material": "Fm-3m LaSe(100) on Immm Nb₃B₄(001)", "family": "joints between two conductors", "design": {"substrate": "Nb3B4", "film": "LaSe", "fit": 1}, "method": "One abrupt interface between two stoichiometric slabs in vacuum, at 0 K, with the film strained to the substrate. Indices are on the axes of each space group's standard setting. Each crystal was relaxed beforehand in r²SCAN+rVV10 in VASP. The learned potential PET-MAD ranked its faces and endings, and with D3 chose the arrangement, and but for magnetic metals and some other magnets set the film's thinning and inner displacements and each slab's far face, which DFT holds as they are. r²SCAN+rVV10 in our DFT code (PAW, 480 eV, dipole correction) relaxed up to 6 Å on each side of the interface, and the same atoms of each slab alone, for up to three pairs of endings. The values are those of the pair with the highest work of separation less the cost of its two cuts, which is the potential's less what the bare slabs gain in DFT.", "check_against_measurements": {"summary": "The works were compared with published values for 30 pairs. The 6 pairs of solid elements, whose values rest on estimated surface energies, were 0.27 J/m² off (root mean square), but the 24 of a metal on a carbide, nitride or boride, mostly measured as liquid drops and then raised by 28% (the median by which the solid metals' calculated surface energies exceed their liquids' measured surface tensions), were 1.3 J/m² too high on average, and their differences hardly beat predicting none (1.15 against 1.26 J/m²). The work functions of 41 faces, nearly all of elements, were 0.31 eV off, and 0.11 eV too low on average. Works between other compounds, and the distance, are unchecked. About a fifth of the library was added after this comparison: most of its magnets, ordered alloys and semimetals, every crystal of over 24 atoms, and those with Pr, Nd or a noble gas.", "properties": {"work of separation": {"bar": "missed, with an error in a change of 1.18 J/m², against a bar of 0.45 and 1.44 for predicting no change", "least_change_taken_as_resolved": "1.45 J/m²"}, "contact potential": {"bar": "missed, with an error in a change of 0.41 eV, against a bar of 0.30 and 0.82 for predicting no change", "least_change_taken_as_resolved": "0.45 eV"}}}, "warnings": ["Nothing tests whether the two crystals would react, or whether this interface could be grown. Other faces, endings or oxygen contents can give very different values."], "substrate": {"formula": "Nb3B4", "space_group": "Immm", "lattice_lengths_A": [3.141, 3.298, 14.069], "face": "(001)", "cells_in_the_ending": 1, "outer_planes_before_relaxing": "Nb, B at 0.7 Å, B at 1.7 Å, Nb at 2.6 Å", "bare_work_function_eV": 4.08}, "film": {"formula": "LaSe", "space_group": "Fm-3m", "lattice_lengths_A": [6.083, 6.083, 6.083], "face": "(100)", "cells_in_the_ending": 1, "outer_planes_before_relaxing": "LaSe, LaSe at 3.0 Å", "note": "The lattice lengths are the unstrained crystal's, and the bare levels the strained film's.", "bare_work_function_eV": 2.3}, "fit": "5 cells of LaSe(100) on 9 of Nb₃B₄(001), with [031] along [100], in 93.2 Å² and 166 atoms; the film is strained by +2.9% and −2.0% in the plane and +0.1% along its normal", "values": {"work_of_separation_J_per_m2": 1.93, "shortest_distance_across_A": 2.58, "contact_potential_eV": -1.79}, "standard_errors": {}, "definitions": {"work_of_separation_J_per_m2": "The energy to part the interface into two relaxed slabs, with the film still strained.", "shortest_distance_across_A": "The shortest distance between an atom of the substrate and one of the film.", "contact_potential_eV": "The film's work function less the substrate's, on the bare faces that join."}, "search": ["the learned potential PET-MAD, with D3's dispersion, relaxed 32 placings, and has a work of separation of 1.90 J/m² for this one", "Nb₃B₄ ends, before relaxing and in one cell of its face, in Nb, B at 0.7 Å, B at 1.7 Å, Nb at 2.6 Å", "LaSe ends, before relaxing and in one cell of its face, in LaSe, LaSe at 3.0 Å"], "other_endings": [], "bonding": "shortest distance across 2.58 Å (La–Nb, the film's atom first); contacts within 1.17 times their covalent radii and 0.7 Å of both atoms' shortest: La–Nb 11.8 per nm² at 2.58–3.64 Å, Se–Nb 9.7 per nm² at 2.69–3.31 Å, La–B 3.2 per nm² at 3.22–3.36 Å", "structure": {"cell_A": [[9.423, 0.0, 0.0], [0.0, 9.895, 0.0], [0.0, 0.0, 38.4]], "symbols": "Nb B B Nb B B Nb Nb B B Nb B B Nb Nb B B Nb B B Nb Nb B B Nb B B Nb Nb B B Nb B B Nb Nb B B Nb B B Nb Nb B B Nb B B Nb Nb B B Nb B B Nb Nb B B Nb B B Nb Nb B B Nb B B Nb Nb B B Nb B B Nb Nb B B Nb B B Nb Nb B B Nb B B Nb Nb B B Nb B B Nb Nb B B Nb B B Nb Nb B B Nb B B Nb Nb B B Nb B B Nb Nb B B Nb B B Nb La Se La Se La Se La Se La Se La Se La Se La Se La Se La Se La Se La Se La Se La Se La Se La Se La Se La Se La Se La Se", "substrate_atoms": 126, "positions_from_the_learned_potential_A": [[9.42, 1.65, 7.25], [1.57, 3.29, 7.95], [9.42, 3.3, 8.89], [1.57, 1.65, 9.79], [3.14, 3.3, 10.69], [1.57, 0.0, 11.65], [3.14, 1.65, 12.38], [1.57, 3.3, 14.21], [0.0, 1.65, 14.94], [1.57, 1.65, 15.9], [0.0, 9.89, 16.79], [1.58, 1.64, 17.73], [3.11, 1.63, 18.71], [1.51, 9.84, 19.42], [9.42, 4.95, 7.25], [1.57, 6.59, 7.95], [9.42, 6.59, 8.89], [1.57, 4.95, 9.79], [3.14, 6.6, 10.69], [1.57, 3.3, 11.65], [3.14, 4.95, 12.38], [1.57, 6.6, 14.21], [9.42, 4.95, 14.93], [1.57, 4.95, 15.89], [9.42, 3.32, 16.8], [1.55, 4.95, 17.69], [3.14, 4.96, 18.49], [1.56, 3.36, 19.38], [9.42, 8.24, 7.25], [1.57, 9.89, 7.95], [9.42, 9.89, 8.89], [1.57, 8.24, 9.79], [3.14, 9.89, 10.69], [1.57, 6.6, 11.65], [3.14, 8.25, 12.38], [1.57, 9.89, 14.21], [0.0, 8.24, 14.94], [1.58, 8.25, 15.9], [0.0, 6.58, 16.81], [1.59, 8.25, 17.72], [3.18, 8.26, 18.7], [1.65, 6.59, 19.36], [3.14, 1.65, 7.25], [4.71, 3.29, 7.95], [3.14, 3.3, 8.89], [4.71, 1.65, 9.79], [6.28, 3.3, 10.69], [4.71, 0.0, 11.65], [6.28, 1.65, 12.38], [4.71, 3.3, 14.21], [3.14, 1.64, 14.95], [4.71, 1.65, 15.9], [3.14, 9.89, 16.84], [4.7, 1.64, 17.72], [6.27, 1.69, 18.6], [4.78, 0.04, 19.43], [3.14, 4.95, 7.25], [4.71, 6.59, 7.95], [3.14, 6.59, 8.89], [4.71, 4.95, 9.79], [6.28, 6.6, 10.69], [4.71, 3.3, 11.65], [6.28, 4.95, 12.38], [4.71, 6.6, 14.21], [3.14, 4.95, 14.95], [4.71, 4.95, 15.88], [3.14, 3.28, 16.8], [4.72, 4.95, 17.68], [6.3, 4.91, 18.65], [4.62, 3.33, 19.33], [3.14, 8.24, 7.25], [4.71, 9.89, 7.95], [3.14, 9.89, 8.89], [4.71, 8.24, 9.79], [6.28, 9.89, 10.69], [4.71, 6.6, 11.65], [6.28, 8.25, 12.38], [4.71, 9.89, 14.21], [3.14, 8.25, 14.94], [4.71, 8.25, 15.9], [3.14, 6.62, 16.8], [4.71, 8.25, 17.73], [6.27, 8.24, 18.58], [4.76, 6.53, 19.39], [6.28, 1.65, 7.25], [7.85, 3.29, 7.95], [6.28, 3.3, 8.89], [7.85, 1.65, 9.79], [9.42, 3.3, 10.69], [7.85, 0.0, 11.65], [9.42, 1.65, 12.38], [7.85, 3.3, 14.21], [6.28, 1.65, 14.94], [7.85, 1.66, 15.88], [6.28, 0.0, 16.79], [7.85, 1.68, 17.67], [0.01, 1.66, 18.58], [7.86, 9.89, 19.2], [6.28, 4.95, 7.25], [7.85, 6.59, 7.95], [6.28, 6.59, 8.89], [7.85, 4.95, 9.79], [9.42, 6.6, 10.69], [7.85, 3.3, 11.65], [9.42, 4.95, 12.38], [7.85, 6.6, 14.21], [6.28, 4.95, 14.93], [7.85, 4.95, 15.89], [6.28, 3.31, 16.8], [7.86, 4.94, 17.73], [9.41, 4.99, 18.69], [7.91, 3.27, 19.39], [6.28, 8.24, 7.25], [7.85, 9.89, 7.95], [6.28, 9.89, 8.89], [7.85, 8.24, 9.79], [9.42, 9.89, 10.69], [7.85, 6.6, 11.65], [9.42, 8.25, 12.38], [7.85, 9.89, 14.21], [6.28, 8.24, 14.94], [7.85, 8.24, 15.88], [6.29, 6.58, 16.8], [7.85, 8.21, 17.66], [0.0, 8.21, 18.59], [7.8, 6.61, 19.38], [3.12, 4.84, 30.86], [4.06, 7.81, 31.15], [4.06, 7.81, 28.01], [3.12, 4.84, 27.96], [3.11, 4.84, 24.87], [4.06, 7.79, 25.0], [3.89, 7.92, 22.01], [3.12, 4.86, 21.4], [5.0, 0.88, 30.86], [5.95, 3.85, 31.15], [5.95, 3.85, 28.01], [5.0, 0.88, 27.96], [4.99, 0.87, 24.99], [5.93, 3.83, 24.99], [6.02, 4.0, 21.99], [5.09, 0.84, 22.01], [8.77, 2.86, 30.86], [0.29, 5.83, 31.15], [0.29, 5.83, 28.01], [8.77, 2.86, 27.96], [8.78, 2.9, 24.96], [0.3, 5.86, 24.98], [0.19, 5.65, 21.95], [8.82, 2.81, 21.91], [1.23, 8.8, 30.86], [2.18, 1.87, 31.15], [2.18, 1.87, 28.01], [1.23, 8.8, 27.96], [1.24, 8.81, 24.97], [2.17, 1.88, 24.98], [2.39, 1.84, 21.96], [1.19, 8.8, 21.93], [6.89, 6.82, 30.86], [7.83, 9.79, 31.15], [7.83, 9.78, 28.01], [6.89, 6.82, 27.96], [6.88, 6.79, 24.96], [7.83, 9.79, 24.91], [7.85, 9.75, 21.83], [6.78, 6.87, 21.87]], "relaxed_positions_A": [[9.42, 1.65, 7.25], [1.57, 3.29, 7.95], [9.42, 3.3, 8.89], [1.57, 1.65, 9.79], [3.14, 3.3, 10.69], [1.57, 0.0, 11.65], [3.14, 1.65, 12.38], [1.57, 3.3, 14.21], [0.0, 1.65, 14.96], [1.58, 1.65, 15.91], [0.01, 9.9, 16.81], [1.58, 1.66, 17.76], [3.11, 1.62, 18.73], [1.52, 9.85, 19.41], [9.42, 4.95, 7.25], [1.57, 6.59, 7.95], [9.42, 6.59, 8.89], [1.57, 4.95, 9.79], [3.14, 6.6, 10.69], [1.57, 3.3, 11.65], [3.14, 4.95, 12.38], [1.57, 6.6, 14.21], [9.42, 4.95, 14.95], [1.57, 4.95, 15.91], [9.42, 3.31, 16.82], [1.55, 4.96, 17.75], [3.14, 4.99, 18.56], [1.59, 3.36, 19.41], [9.42, 8.24, 7.25], [1.57, 9.89, 7.95], [9.42, 9.89, 8.89], [1.57, 8.24, 9.79], [3.14, 9.89, 10.69], [1.57, 6.6, 11.65], [3.14, 8.25, 12.38], [1.57, 9.89, 14.21], [0.0, 8.24, 14.95], [1.58, 8.25, 15.92], [0.01, 6.59, 16.82], [1.59, 8.26, 17.75], [3.19, 8.28, 18.72], [1.6, 6.65, 19.42], [3.14, 1.65, 7.25], [4.71, 3.29, 7.95], [3.14, 3.3, 8.89], [4.71, 1.65, 9.79], [6.28, 3.3, 10.69], [4.71, 0.0, 11.65], [6.28, 1.65, 12.38], [4.71, 3.3, 14.21], [3.14, 1.65, 14.96], [4.71, 1.65, 15.92], [3.15, 9.9, 16.84], [4.71, 1.65, 17.77], [6.27, 1.7, 18.65], [4.76, 0.03, 19.46], [3.14, 4.95, 7.25], [4.71, 6.59, 7.95], [3.14, 6.59, 8.89], [4.71, 4.95, 9.79], [6.28, 6.6, 10.69], [4.71, 3.3, 11.65], [6.28, 4.95, 12.38], [4.71, 6.6, 14.21], [3.14, 4.95, 14.96], [4.71, 4.95, 15.91], [3.15, 3.29, 16.83], [4.73, 4.96, 17.74], [6.31, 4.91, 18.7], [4.63, 3.34, 19.37], [3.14, 8.24, 7.25], [4.71, 9.89, 7.95], [3.14, 9.89, 8.89], [4.71, 8.24, 9.79], [6.28, 9.89, 10.69], [4.71, 6.6, 11.65], [6.28, 8.25, 12.38], [4.71, 9.89, 14.21], [3.14, 8.25, 14.96], [4.71, 8.25, 15.92], [3.14, 6.62, 16.82], [4.72, 8.25, 17.77], [6.27, 8.25, 18.63], [4.76, 6.57, 19.41], [6.28, 1.65, 7.25], [7.85, 3.29, 7.95], [6.28, 3.3, 8.89], [7.85, 1.65, 9.79], [9.42, 3.3, 10.69], [7.85, 0.0, 11.65], [9.42, 1.65, 12.38], [7.85, 3.3, 14.21], [6.28, 1.65, 14.96], [7.85, 1.66, 15.91], [6.27, 0.0, 16.82], [7.85, 1.67, 17.73], [0.03, 1.67, 18.63], [7.87, 9.89, 19.29], [6.28, 4.95, 7.25], [7.85, 6.59, 7.95], [6.28, 6.59, 8.89], [7.85, 4.95, 9.79], [9.42, 6.6, 10.69], [7.85, 3.3, 11.65], [9.42, 4.95, 12.38], [7.85, 6.6, 14.21], [6.28, 4.95, 14.95], [7.86, 4.95, 15.92], [6.28, 3.3, 16.81], [7.86, 4.94, 17.79], [9.41, 4.99, 18.74], [7.9, 3.25, 19.43], [6.28, 8.24, 7.25], [7.85, 9.89, 7.95], [6.28, 9.89, 8.89], [7.85, 8.24, 9.79], [9.42, 9.89, 10.69], [7.85, 6.6, 11.65], [9.42, 8.25, 12.38], [7.85, 9.89, 14.21], [6.28, 8.24, 14.96], [7.85, 8.24, 15.9], [6.29, 6.59, 16.81], [7.85, 8.23, 17.71], [-0.0, 8.2, 18.61], [7.82, 6.62, 19.41], [3.09, 4.73, 30.88], [4.03, 7.71, 31.17], [4.03, 7.7, 28.03], [3.09, 4.73, 27.98], [3.09, 4.74, 24.83], [4.04, 7.7, 25.02], [3.87, 7.86, 21.99], [3.06, 4.7, 21.65], [4.97, 0.78, 30.88], [5.92, 3.75, 31.17], [5.92, 3.74, 28.03], [4.97, 0.78, 27.98], [4.97, 0.78, 24.98], [5.9, 3.74, 25.01], [6.0, 3.95, 21.97], [5.06, 0.81, 22.03], [8.74, 2.76, 30.88], [0.27, 5.73, 31.17], [0.26, 5.72, 28.03], [8.74, 2.76, 27.98], [8.74, 2.79, 24.95], [0.27, 5.75, 24.99], [0.13, 5.48, 21.92], [8.74, 2.66, 21.97], [1.21, 8.69, 30.88], [2.15, 1.77, 31.17], [2.15, 1.77, 28.03], [1.2, 8.69, 27.98], [1.22, 8.7, 24.94], [2.13, 1.78, 25.0], [2.31, 1.72, 21.95], [1.12, 8.56, 21.81], [6.86, 6.71, 30.88], [7.8, 9.68, 31.17], [7.8, 9.68, 28.03], [6.86, 6.71, 27.98], [6.85, 6.71, 24.95], [7.81, 9.68, 24.92], [7.81, 9.69, 21.86], [6.75, 6.82, 21.88]], "largest_force_eV_per_A": 0.068}, "run_times": ["structure search with the learned potential PET-MAD and D3 (166 atoms): 147 s on 16 vCPUs (AMD EPYC).", "r²SCAN+rVV10 relaxation of a slab in our DFT code, 3 runs (40 to 166 atoms): 69 to 406 s each on 16 vCPUs (Intel Xeon).", "r²SCAN+rVV10 single point of a slab in our DFT code, 3 runs (40 to 166 atoms): 34 to 610 s each on 16 vCPUs (AMD EPYC, Intel Xeon)."]}